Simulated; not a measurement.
{"formula": "Ca2MnVO6", "space_group": "P2_1/m", "property": "refractive index and optical absorption", "method": {"name": "r²SCAN+U by independent particles, moved to HSE06's gap, without excitons, local fields, phonons or spin–orbit coupling", "program": "dft", "known_error": "We have no test on magnets, and in our tests on 54 other crystals with direct gaps over 1.2 eV, it missed the refractive index measured below the gap by 3% on average."}, "notes": ["The onsets share the error of HSE06's gap. In our tests on 44 magnetic insulators of 3d metals, HSE06 missed the measured gap, mostly an edge of absorption, by 0.7 eV on average, and was usually too wide.", "The remaining notes are on the crystal's structure and ground state.", "In our tests on oxides, the gap in r²SCAN with a U missed measured ones by 0.5 eV on average, and was about as often too wide as too narrow.", "r²SCAN+U can choose the wrong magnetic order, or give one to a crystal that really has none."], "caution": "Some of these results are doubtful; see the notes after them.", "values": {"refractive_index_at_long_wavelengths": 2.49, "electronic_permittivity": 6.21, "refractive_index_at_589_nm": 2.83, "refractive_index_at_589_nm_by_polarisation": {"along b": 2.74, "at 27° from c": 2.82, "at 24° from a": 2.93}, "birefringence_at_long_wavelengths": 0.068, "birefringence_at_589_nm": 0.193, "abbe_number": null, "onset_of_direct_absorption_at_1_per_μm_eV": 2.13, "onset_above_band_gap_eV": 0.19, "onset_of_direct_absorption_at_10_per_μm_eV": 2.57, "direct_absorption_at_589_nm_per_μm": 0.75, "efficiency_of_an_ideal_solar_cell_0.5_μm_thick_by_direct_absorption_percent": 17.8}, "structure": {"cell": {"a": 5.352, "b": 7.405, "c": 5.499, "beta": 93.03}, "sites": [["Ca", "2e", 0.0052, 0.25, 0.4448], ["Ca", "2e", 0.4903, 0.25, 0.9519], ["Mn", "2a", 0, 0, 0], ["V", "2d", 0.5, 0, 0.5], ["O", "2e", 0.5794, 0.25, 0.5197], ["O", "2e", 0.9226, 0.25, 0.0143], ["O", "4f", 0.2293, 0.0395, 0.6846], ["O", "4f", 0.2985, 0.041, 0.2118]], "relaxed_in": "r²SCAN+U (U = 1.7 eV on Mn and 1 eV on V)", "starting_structure": "a guess, made by putting other elements into a known structure and scaling its cell"}, "ground_state": {"method": "r²SCAN+U", "program": "dft", "energy_above_hull_meV_per_atom": 65, "magnetic_order": "antiferromagnetic"}, "notes_on_the_results": {"notes": ["Every transition is moved up by 1.04 eV, which makes the least direct gap 2.04 eV, as in HSE06. The band gap in HSE06 is 1.94 eV, and without phonons nothing is absorbed between the two.", "The transition across r²SCAN+U's least direct gap is forbidden or nearly so: its Kane energy 2|p|²/m is under 0.01 eV. The first transition at that point whose mean Kane energy is 1 eV or more lies 1.67 eV higher.", "Some polarisation reaches 1 per μm at 2.09 eV, and at 2.21 eV all of them do, a spread of 0.13 eV. The first polarisation lies at 18° from a and the last at 3° from c, 66° apart.", "Up to 9 eV, the mean ε₂, smoothed, has peaks of 3.4 at 2.7 eV, 9.4 at 4.3 eV and 4.7 at 6.5 eV.", "Light of 589 nm lies above the direct gap, so the index there is the real part of a complex one, which we haven't tested and which can change fast with the wavelength. The mean index rises by 0.5935 from 656 to 486 nm, for an Abbe number of 3.1, which doesn't count, since the crystal absorbs at or near those wavelengths.", "Sunlight (AM1.5G) offers 16.0 mA/cm² above the band gap of 1.94 eV, of which a film 500 nm thick on a mirror, with no reflection at its front, absorbs 11.8 by direct transitions. With only the radiative loss of a perfect absorber with that gap, a film's efficiency would be 17.8%. That is as uncertain as the absorption near the edge.", "The shift exceeds the gap that it corrects, so the strength of the absorption near the edge is uncertain. Where that absorption is strong, the index is uncertain too, even at long wavelengths. In a magnet one shift for all transitions is crude, and those within an ion's own shell, which colour many such crystals, are missing."]}, "run_times": {"this_property": ["HSE06 single point with band energies (40 atoms, 16 k-points, bands at 6 k-points, spin-polarised): 2.6 min on 16 vCPUs (AMD EPYC).", "r²SCAN+U single point with independent-particle optics, 2 runs (40 atoms, 96 k-points, spin-polarised): 2.3 min (1 k-point for the optics, 129 empty bands) and 54 min (182 empty bands) on 16 vCPUs (AMD EPYC).", "Together these used 16 vCPU-hours."]}}